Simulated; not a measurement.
{"formula": "Pd8AlSi2", "space_group": "C2/m", "property": "plasma frequency and Fermi velocity", "method": {"name": "r²SCAN", "program": "The DFT code and BoltzTraP2 26.3.1", "known_error": "In our tests on 28 metals, its plasma frequencies missed the measured ones by 13% in the median and were mostly too high, most of all in the magnets Fe and FeSn, at 1.7 and 2.6 times the measured."}, "notes": ["BoltzTraP2 interpolated the bands from 8124 irreducible k-points. The sums over the Fermi surface are at 300 K, without spin–orbit coupling. The plasma frequency is Drude's, unscreened. All electrons are taken to have one mean free path λ, which isn't calculated. Correlations that make electrons heavier are left out."], "values": {"plasma_frequency_eV": 4.95, "rms_fermi_velocity_1e5_m_per_s": 5.96, "resistivity_times_mean_free_path_1e-16_ohm_m2": 12.6, "lowest_plasma_frequency_eV": 4.4, "highest_plasma_frequency_eV": 5.37, "resistivity_times_mean_free_path_along_best_axis_1e-16_ohm_m2": 11.3, "resistivity_times_mean_free_path_along_worst_axis_1e-16_ohm_m2": 15.2}, "structure": {"cell": {"a": 14.395, "b": 3.979, "c": 5.927, "beta": 109.79}, "sites": [["Pd", "4i", 0.0946, 0, 0.4701], ["Pd", "4i", 0.1745, 0, 0.9637], ["Pd", "4i", 0.3037, 0, 0.693], ["Pd", "4i", 0.4695, 0, 0.2229], ["Al", "2a", 0, 0, 0], ["Si", "4i", 0.3194, 0, 0.3096]], "relaxed_in": "r²SCAN", "starting_structure": "a calculated one from the Alexandria database"}, "ground_state": {"method": "r²SCAN", "program": "dft", "energy_above_hull_meV_per_atom": 46, "magnetic_order": "none"}, "notes_on_the_results": {"notes": ["The plasma frequency is 5.37 eV along b, 5.02 at 6° from the normal to the ab plane and 4.40 at 6° from a, with a root mean square of 4.95. On their own k-mesh, these sums have 0.38 states per eV and atom at the Fermi level.", "The resistivity times λ is 11.3 × 10⁻¹⁶ Ω m² along b, 12.0 at 10° from the normal to the ab plane and 15.2 at 10° from a, with a harmonic mean of 12.6."]}, "run_times": {"this_property": ["r²SCAN single point with band energies, 18 runs (11 atoms, 336 k-points): from 11 s (bands at 128 k-points) to 26 s (bands at 1,016 k-points) on 16 vCPUs (AMD EPYC), summing to 6.1 min.", "BoltzTraP2, band interpolation and Boltzmann transport, 4 runs (11 atoms, 5 bands): from 5 s (128 irreducible k-points) to 48 s (2,731 irreducible k-points) on 4 vCPUs (AMD EPYC), summing to 69 s.", "BoltzTraP2, band interpolation and Boltzmann transport (11 atoms, 5 bands, 8,124 irreducible k-points): 3.4 min on 32 vCPUs (AMD EPYC).", "Together these used 3.5 vCPU-hours."]}}